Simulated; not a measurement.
{"formula": "InAl2N3", "space_group": "Cc", "property": "Seebeck coefficient against doping and temperature", "of": {"carriers": "electrons"}, "method": {"name": "Boltzmann equation at a constant relaxation time, on r²SCAN's bands with spin–orbit coupling", "program": "The DFT code and BoltzTraP2 26.3.1", "known_error": "In our only tests with gaps over 1 eV in r²SCAN, on three oxides and TiCoSb, whose gaps reach 2.2 eV, it fell short of all 14 measured coefficients, typically by a third."}, "notes": ["BoltzTraP2 interpolated the bands from 324 k-points that symmetry leaves distinct, and misses further points near the edges by about 2 meV.", "Each mass is that of one parabolic band with as many electrons and the same conductivity or Seebeck coefficient.", "The values without an axis are for grains of all orientations side by side. In so low a symmetry the axes are the conductivity's principal ones, which are found anew at each doping and temperature.", "While one sign of carrier conducts, the coefficient depends on how the relaxation time changes with energy, and not on its length. The second set of values has scattering in proportion to the density of states, which in doped crystals missed measurements by more, nearly always falling short, and sometimes had the wrong sign.", "The highest power factor is sought among the dopings of 10¹⁷ to 10²¹ per cm³ that give the coefficient the carriers' own sign, and leave the Fermi level within 0.5 eV of the gap.", "Doping only moves the Fermi level in the static crystal's bands, which is crude at 10²¹ per cm³. Phonon drag and polarons are left out, and whether the crystal can be so doped or so heated isn't calculated.", "The remaining notes are on the crystal's structure and ground state.", "The gap in r²SCAN is typically 20 to 30% too narrow, by our tests."], "caution": "Some of these results are doubtful; see the notes after them.", "values": {"net_doping_per_cm3": [1e+18, 1e+19, 1e+20, 1e+21], "seebeck_coefficient_microvolt_per_K": {"300 K": [-316, -138, -38, null], "600 K": [-407, -217, -74, null], "900 K": [-462, -268, -106, null]}, "seebeck_coefficient_with_scattering_by_density_of_states_microvolt_per_K": {"300 K": [-266, -99, -18, null], "600 K": [-355, -168, -39, null], "900 K": [-407, -214, -61, null]}, "seebeck_coefficient_by_axis_microvolt_per_K": {"best conducting": {"300 K": [-316, -138, -38, null], "600 K": [-407, -217, -74, null], "900 K": [-463, -269, -106, null]}, "second": {"300 K": [-316, -138, -37, null], "600 K": [-407, -217, -73, null], "900 K": [-462, -268, -106, null]}, "third": {"300 K": [-316, -138, -38, null], "600 K": [-407, -217, -74, null], "900 K": [-462, -268, -106, null]}}, "conductivity_over_relaxation_time_1e18_per_ohm_m_s": {"300 K": [0.11, 1.1, 9.0, null], "600 K": [0.1, 1.0, 8.9, null], "900 K": [0.098, 0.96, 8.6, null]}, "conductivity_over_relaxation_time_by_axis_1e18_per_ohm_m_s": {"best conducting": {"300 K": [0.11, 1.1, 9.4, null], "600 K": [0.11, 1.0, 9.2, null], "900 K": [0.1, 1.0, 9.0, null]}, "second": {"300 K": [0.11, 1.0, 8.9, null], "600 K": [0.1, 1.0, 8.8, null], "900 K": [0.097, 0.95, 8.5, null]}, "third": {"300 K": [0.11, 1.0, 8.8, null], "600 K": [0.1, 0.98, 8.6, null], "900 K": [0.095, 0.94, 8.4, null]}}, "fermi_level_above_the_conduction_band_bottom_eV": {"300 K": [-0.03, 0.06, 0.28, null], "600 K": [-0.11, 0.02, 0.27, null], "900 K": [-0.22, -0.03, 0.25, null]}, "conductivity_mass_in_electron_masses": {"300 K": [0.26, 0.27, 0.31, null], "600 K": [0.27, 0.28, 0.32, null], "900 K": [0.29, 0.29, 0.33, null]}, "seebeck_mass_in_electron_masses": {"300 K": [0.25, 0.25, 0.27, null], "600 K": [0.26, 0.26, 0.27, null], "900 K": [0.26, 0.26, 0.28, null]}, "highest_power_factor_over_relaxation_time_1e10_W_per_m_K2_s": {"300 K": 2.0, "600 K": 5.6, "900 K": 10}, "doping_at_that_power_factor_per_cm3": {"300 K": 1e+19, "600 K": 3e+19, "900 K": 6e+19}, "seebeck_coefficient_at_that_power_factor_microvolt_per_K": {"300 K": -133, "600 K": -134, "900 K": -135}, "gap_of_these_bands_eV": 2.48}, "structure": {"cell": {"a": 5.59, "b": 9.73, "c": 5.554, "beta": 108.9}, "sites": [["In", "4a", 0, 0.0875, 0], ["Al", "4a", 0.0003, 0.4175, 0.9971], ["Al", "4a", 0.4979, 0.2444, 0.9965], ["N", "4a", 0.3524, 0.3987, 0.0962], ["N", "4a", 0.3589, 0.2309, 0.6312], ["N", "4a", 0.407, 0.0811, 0.1343]], "relaxed_in": "r²SCAN", "starting_structure": "a calculated one from the Alexandria database"}, "ground_state": {"method": "r²SCAN", "program": "dft", "energy_above_hull_meV_per_atom": 50, "magnetic_order": "none"}, "notes_on_the_results": {"notes": ["The bands have a gap of 2.48 eV, against a gap of 2.49 eV without spin–orbit coupling.", "Within 0.3 eV of their bottom, the conduction bands have minima at Γ (one valley).", "A null Seebeck coefficient at one doping is where the Fermi level would lie over 0.5 eV beyond the gap, which wasn't calculated.", "The remaining notes are on the crystal's structure and ground state.", "Another structure of this formula, one from the Materials Project in space group Cmc2_1, lies 42 meV per atom below the crystal."]}, "run_times": {"this_property": ["r²SCAN+SOC single point with band energies, 3 runs (12 atoms, 4×4×4 k-mesh): from 11 s (bands at 42 k-points) to 28 s (bands at 226 k-points) on 16 vCPUs (AMD EPYC), summing to 59 s.", "BoltzTraP2, band interpolation and Boltzmann transport (12 atoms, 14 bands, 324 irreducible k-points): 8 s on 4 vCPUs (AMD EPYC).", "BoltzTraP2, band interpolation and search for valleys (12 atoms, 14 bands, 324 irreducible k-points): 6 s on 4 vCPUs (AMD EPYC).", "Together these used 17 vCPU-minutes."]}}